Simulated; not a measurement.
{"formula": "MnCo3", "space_group": "Immm", "property": "Bader charges", "method": {"name": "r²SCAN, with Bader's analysis of the density", "program": "our DFT code", "known_error": "In our tests on over 100 crystals, our DFT code's and VASP's mean charges of an element differed by 0.01 e in the median, and by about 0.3 e at most, in perchlorates, where our DFT code's match a calculation with all the electrons."}, "notes": ["Sites are numbered by element in the order of the structure's list, and are given only where an element's atoms differ by 0.05 e or more.", "A Bader charge is not an oxidation state: in a salt it's usually smaller, and in an alloy it also counts how the atoms share the space.", "Our own script averages the atoms' charges, and gives any maximum of the density on a bond between two like atoms of a non-metal or metalloid to those atoms.", "Electrons between the atoms, as in an electride, count as an atom's unless the density has a maximum there.", "The remaining notes are on the crystal's structure and ground state.", "r²SCAN can give a metal moments that are too large, or that the real one lacks, and can choose the wrong order."], "values": {"mean_charges_e": {"Mn": 0.45, "Co": -0.15}, "charges_of_unlike_sites_e": {"Co1": -0.21, "Co2": -0.12}, "mean_basin_volumes_Å3": {"Mn": 10.8, "Co": 11.8}}, "structure": {"cell": {"a": 2.836, "b": 4.03, "c": 8.083}, "sites": [["Mn", "2a", 0, 0, 0], ["Co", "2c", 0.5, 0.5, 0], ["Co", "4j", 0.5, 0, 0.2572]], "relaxed_in": "r²SCAN", "starting_structure": "a calculated one from the Alexandria database"}, "ground_state": {"method": "r²SCAN", "program": "our DFT code", "energy_above_hull_meV_per_atom": 0, "magnetic_order": "ferromagnetic"}, "run_times": {"this_property": ["Our DFT code, r²SCAN single point with Bader charges (4 atoms, 5,184 k-points, spin-polarised): 48 s on 16 vCPUs (AMD EPYC)."]}}